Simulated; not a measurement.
{"formula": "FePS", "space_group": "P2_1/c", "property": "lattice thermal conductivity", "of": {"temperature_K": 600}, "method": {"name": "the phonons' Boltzmann equation with three-phonon, four-phonon and isotope scattering, and wave-like tunnelling between branches, on forces from r²SCAN", "program": "The DFT code, phono3py 4.13 and FourPhonon 1.3, with our own scripts for the force constants", "known_error": "In our test of r²SCAN near 300 K on 44 crystals that are bonded in three dimensions, it lay typically 13% above single crystals' measured values and 50% above polycrystals', and one in ten was off by a factor of 2."}, "notes": ["The crystal is taken as perfectly ordered, and any mixing of its elements on one kind of site, as in a solid solution, would usually lower the conductivity, and greatly if their masses differ widely.", "The conductivity is a mean over directions, for the perfect lattice as it is at 0 K, whether or not that survives to this temperature.", "The force constants were fitted to the forces in 118 randomly displaced supercells, with Born charges found by perturbation theory with r²SCAN.", "The strongest bonds set the cubic forces' share, which says little of a loosely held atom.", "The carriers' medians are weighted by the heat that each mode carries, and that of the free path needn't be the product of the other two. These medians follow whichever modes still carry the heat, so more scattering can raise them.", "Branches are counted from the lowest at each wavevector.", "The phonons' mesh has 729 wavevectors, and a listed mode's share of the heat is that of all its equivalent wavevectors together. The modes nearest Γ also stand for the longer waves that the mesh misses, so their shares, and those of the lowest frequencies, depend on the mesh.", "Tunnelling between branches is in the conductivity, and is left out of the shares of the heat and of the medians.", "The grains' walls are taken to scatter every phonon. The values by axis within one grain have the bulk crystal's tunnelling.", "Wavevectors q are in the reciprocal axes of the conventional cell."], "caution": "The crystal's structure or ground state is in some doubt; see the notes after the results.", "values": {"conductivity_W_per_m_K": 29, "conductivity_by_axis_W_per_m_K": {"a": 28, "b": 29, "c": 30}, "isotopically_pure_conductivity_W_per_m_K": 30, "conductivity_in_100_nm_grains_W_per_m_K": 21, "conductivity_by_axis_within_one_100_nm_grain_W_per_m_K": {"a": 20, "b": 21, "c": 21}, "frequency_below_which_heat_is_carried_in_100_nm_grains_cm-1": {"50%": 198, "90%": 306}, "percent_of_heat_by_the_lowest_three_branches_in_100_nm_grains": 51, "lattice_thermal_diffusivity_mm2_per_s": 9.7, "isochoric_heat_capacity_MJ_per_m3_K": 3.01, "heat_carriers": {"median_free_path_nm": 32, "median_speed_km_per_s": 4.3, "median_lifetime_ps": 8.5, "percent_of_heat_capacity_that_carries_half_the_heat": 4.9}, "frequency_below_which_heat_is_carried_cm-1": {"50%": 182, "90%": 291}, "percent_of_heat_by_frequency_cm-1": {"0 to 50": 5, "50 to 100": 15, "100 to 150": 16, "150 to 200": 23, "200 to 250": 19, "250 to 300": 13, "300 to 350": 5, "over 350": 3}, "percent_of_heat_by_branch": {"1": 22, "2": 16, "3": 21, "4": 7, "5": 6, "6": 4, "7 to 36": 24}, "modes_that_carry_the_most_heat": [{"branch": 3, "at": "q = (1/9, 0, −1/9)", "equivalent_wavevectors": 2, "frequency_cm-1": 68, "speed_km_per_s": 8.2, "lifetime_ps": 33, "percent_of_heat": 1.1}, {"branch": 1, "at": "q = (1/9, 0, 0)", "equivalent_wavevectors": 2, "frequency_cm-1": 34, "speed_km_per_s": 4.8, "lifetime_ps": 86, "percent_of_heat": 0.9}, {"branch": 1, "at": "q = (0, 1/9, 0)", "equivalent_wavevectors": 2, "frequency_cm-1": 33, "speed_km_per_s": 4.8, "lifetime_ps": 84, "percent_of_heat": 0.9}, {"branch": 3, "at": "q = (1/9, 1/9, 0)", "equivalent_wavevectors": 4, "frequency_cm-1": 82, "speed_km_per_s": 8.2, "lifetime_ps": 14, "percent_of_heat": 0.8}, {"branch": 3, "at": "q = (1/9, 0, 0)", "equivalent_wavevectors": 2, "frequency_cm-1": 62, "speed_km_per_s": 8.6, "lifetime_ps": 22, "percent_of_heat": 0.8}, {"branch": 3, "at": "q = (1/9, 1/9, −1/9)", "equivalent_wavevectors": 4, "frequency_cm-1": 92, "speed_km_per_s": 8.5, "lifetime_ps": 13, "percent_of_heat": 0.7}, {"branch": 1, "at": "q = (0, 0, 1/9)", "equivalent_wavevectors": 2, "frequency_cm-1": 35, "speed_km_per_s": 5.0, "lifetime_ps": 64, "percent_of_heat": 0.7}, {"branch": 3, "at": "q = (0, 1/9, 1/9)", "equivalent_wavevectors": 4, "frequency_cm-1": 83, "speed_km_per_s": 8.4, "lifetime_ps": 13, "percent_of_heat": 0.7}], "heat_capacity_weighted_anharmonic_linewidth_percent_of_frequency": 0.34, "cubic_forces_at_classical_thermal_displacements_percent_of_harmonic": 15, "four_phonon_percent_of_heat_carrying_phonons_scattering": 10, "tunnelling_percent_of_conductivity": 1}, "structure": {"cell": {"a": 5.5, "b": 5.489, "c": 5.544, "beta": 111.11}, "sites": [["Fe", "4e", 0.2235, 0.0008, 0.2075], ["P", "4e", 0.3524, 0.6264, 0.1266], ["S", "4e", 0.1596, 0.1255, 0.8162]], "relaxed_in": "r²SCAN", "starting_structure": "a calculated one from the Materials Project"}, "ground_state": {"method": "r²SCAN", "program": "dft", "energy_above_hull_meV_per_atom": 37, "magnetic_order": "none"}, "notes_on_the_results": {"notes": ["The conductivity would be 16% higher without four-phonon scattering, and 1% lower in the relaxation-time approximation.", "Our own correction for the longest sound waves, which phono3py's mesh samples poorly, gives 6% of the conductivity.", "By the fitted force constants, the lowest optical mode at Γ is 202 cm⁻¹, moving the atoms mostly along a, with 37% of its kinetic energy on S, 35% on Fe and 28% on P; and the lowest mode of the waves that double the cell, at q = (1/2, 0, 0), is 128 cm⁻¹, moving the atoms mostly along c, with 46% of its kinetic energy on Fe, 33% on S and 21% on P.", "A separate calculation of its harmonic spectrum, by frozen waves, found no imaginary mode at its own wavevectors.", "The remaining notes are on the crystal's structure and ground state.", "The crystal lies 37 meV per atom above another structure of this formula, one from our own calculations in space group P2_1/c too but with its atoms arranged differently.", "At its size, the gap in r²SCAN is typically 20 to 40% too narrow, by our tests, and can be under half the real one."]}, "run_times": {"this_property": ["Drawing of randomly displaced supercells: 2 s on 4 vCPUs (AMD EPYC).", "r²SCAN single point, 110 runs: from 6 s (36 atoms, 18 k-points) to 30 s (60 atoms, 24 k-points) on 16 vCPUs (AMD EPYC), summing to 25 min.", "r²SCAN single point, 12 runs: from 18 s (36 atoms, 9 k-points) to 36 s (48 atoms, 9 k-points) on 4 vCPUs (AMD EPYC), summing to 5.5 min.", "r²SCAN DFPT permittivity and Born charges with their ground state (12 atoms, 150 k-points, further k-points of its own for the field's response): 20 s on 16 vCPUs (AMD EPYC).", "phono3py and FourPhonon, phonon Boltzmann transport with three-phonon scattering and randomly sampled four-phonon processes, after a fit of force constants to given forces (12 atoms, 729 three-phonon q-points): 7.0 min on 16 vCPUs (AMD EPYC).", "Together these used 9.0 vCPU-hours."]}}